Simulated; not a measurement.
{"formula": "Ti6AgSn", "space_group": "P-6m2", "property": "altermagnetism and spin splitting", "method": {"name": "r²SCAN", "program": "dft", "known_error": "Its classing of a given order agreed with a second analysis for all 137 antiferromagnets in our tests, so it is as sure as the calculated order and structure."}, "notes": ["The values leave out spin–orbit coupling.", "The remaining notes are on the crystal's structure and ground state.", "r²SCAN can give a metal moments that are too large, or that the real one lacks, and can choose the wrong order."], "caution": "The crystal's structure or ground state is in some doubt; see the notes after the results.", "structure": {"cell": {"a": 5.852, "c": 4.781}, "sites": [["Ti", "3j", 0.4996, 0.5004, 0], ["Ti", "3k", 0.8315, 0.1685, 0.5], ["Ag", "1a", 0, 0, 0], ["Sn", "1d", "1/3", "2/3", 0.5]], "relaxed_in": "r²SCAN", "starting_structure": "a calculated one from the Alexandria database"}, "values": {"is_altermagnet": false, "largest_spin_moment_within_a_sphere_μB": 1.12}, "ground_state": {"method": "r²SCAN", "program": "dft", "energy_above_hull_meV_per_atom": 63, "magnetic_order": "antiferromagnetic"}, "notes_on_the_results": {"notes": ["In the calculated order, spins are opposed in 2/3 of the Ti2–Ti2 pairs at 2.89 Å and in all of the Ti1–Ti2 pairs at 2.92 Å. An element's sites are numbered as they come in the structure. The real crystal's pattern can be another.", "It isn't an altermagnet, since a translation takes one spin's atoms to the other's, which makes the two spins' bands the same at every k-point. None of the orders that were searched is one.", "The remaining notes are on the crystal's structure and ground state.", "In its magnetic order, a distortion strains the crystal by up to 1.0% and shifts atoms by up to 0.05 Å, which is averaged out in the structure that is given."]}}